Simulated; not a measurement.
{"formula": "MgCr3Pd12", "space_group": "P4/mmm", "property": "electric field gradients and quadrupole couplings", "method": {"name": "r²SCAN", "program": "our DFT code", "known_error": "In our tests on 74 crystals, none a known magnet or with a U, 83 quadrupole couplings lay typically 10% from the measured ones, but small ones can be far off, and in four salts with nearly degenerate d orbitals Fe's Mössbauer splittings were mostly 1.6 to 3 times too large."}, "notes": ["The gradients are for atoms at rest. Vzz is the tensor's principal value of largest size. A coupling is the size of eQVzz/h, for the isotope's tabulated quadrupole moment Q (Stone, IAEA, INDC(NDS)-0833, 2021). A site's number counts its element's sites in the structure's order.", "The gradients are those of the magnetic state, whose order, uneven filling of the orbitals or slight distortion can give a site a gradient or an asymmetry that the structure's symmetry forbids. Where it makes a site's atoms differ, the largest is given. An NQR line leaves out the hyperfine field of that order, which would split it.", "The remaining notes are on the crystal's structure and ground state.", "r²SCAN can give a metal moments that are too large, or that the real one lacks, and can choose the wrong order."], "caution": "Some of these results are doubtful; see the notes after them.", "values": {"sites": {"Mg": {"Vzz_1e21_V_per_m2": 0.08, "asymmetry": 0.0, "Vzz_axis": "along c", "isotope": "25Mg", "quadrupole_coupling_size_MHz": 0.374, "highest_NQR_line_MHz": 0.112}, "Cr1": {"Vzz_1e21_V_per_m2": null}, "Cr2": {"Vzz_1e21_V_per_m2": 0.38, "asymmetry": 0.0, "isotope": "53Cr", "quadrupole_coupling_size_MHz": 1.38, "highest_NQR_line_MHz": 0.692}, "Pd1": {"Vzz_1e21_V_per_m2": -3.76, "asymmetry": 0.0, "isotope": "105Pd", "quadrupole_coupling_size_MHz": 59.9, "highest_NQR_line_MHz": 18.0}, "Pd2": {"Vzz_1e21_V_per_m2": -3.85, "asymmetry": 0.0, "isotope": "105Pd", "quadrupole_coupling_size_MHz": 61.4, "highest_NQR_line_MHz": 18.4}, "Pd3": {"Vzz_1e21_V_per_m2": -3.95, "asymmetry": 0.0, "isotope": "105Pd", "quadrupole_coupling_size_MHz": 63.0, "highest_NQR_line_MHz": 18.9}, "Pd4": {"Vzz_1e21_V_per_m2": -3.58, "asymmetry": 0.21, "isotope": "105Pd", "quadrupole_coupling_size_MHz": 57.1, "highest_NQR_line_MHz": 17.0}, "Pd5": {"Vzz_1e21_V_per_m2": -3.8, "asymmetry": 0.07, "isotope": "105Pd", "quadrupole_coupling_size_MHz": 60.6, "highest_NQR_line_MHz": 18.2}}}, "structure": {"cell": {"a": 3.901, "c": 15.621}, "sites": [["Mg", "1a", 0, 0, 0], ["Cr", "1b", 0, 0, 0.5], ["Cr", "2g", 0, 0, 0.2507], ["Pd", "1c", 0.5, 0.5, 0], ["Pd", "1d", 0.5, 0.5, 0.5], ["Pd", "2h", 0.5, 0.5, 0.2515], ["Pd", "4i", 0, 0.5, 0.1275], ["Pd", "4i", 0, 0.5, 0.3756]], "relaxed_in": "r²SCAN", "starting_structure": "a calculated one from the Alexandria database"}, "ground_state": {"method": "r²SCAN", "program": "our DFT code", "energy_above_hull_meV_per_atom": 0, "magnetic_order": "antiferromagnetic"}, "notes_on_the_results": {"notes": ["In 10²¹ V/m², Vzz comes out as −0.12 (asymmetry 0.00) at Cr1. That isn't given as a value, since it changes much with the k-points.", "The gradient at Pd1, Pd2, Pd3, Pd4 and Pd5 is what is left of large parts that cancel. In our repeats of gradients over 0.3 × 10²¹ V/m² that passed our other checks, our DFT code's and VASP's sizes differed by over a quarter at 3 of 36 sites of Pd and 12 of 55 of Pt.", "At Cr2, Pd1, Pd2, Pd3, Pd4 and Pd5, a coarser mesh of k-points may change the gradient by up to a quarter, or by 0.04 × 10²¹ V/m² where it is small."]}, "run_times": {"this_property": ["Our DFT code, r²SCAN single point with electric field gradients, 2 runs (32 atoms, spin-polarised): 59 s (128 k-points) and 3.6 min (256 k-points) on 16 vCPUs."]}}